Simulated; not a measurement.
{"formula": "Na5Co2S4Br", "space_group": "I4mm", "property": "refractive index and optical absorption", "method": {"name": "r²SCAN by independent particles, moved to HSE06's gap, without excitons, local fields, phonons or spin–orbit coupling", "program": "dft", "known_error": "We have no test on magnets, and in our tests on 54 other crystals with direct gaps over 1.2 eV, it missed the refractive index measured below the gap by 3% on average."}, "notes": ["The onsets share the error of HSE06's gap. In our tests on 44 magnetic insulators of 3d metals, HSE06 missed the measured gap, mostly an edge of absorption, by 0.7 eV on average, and was usually too wide.", "Coordinates of k are in the reciprocal axes of the conventional cell.", "The remaining notes are on the crystal's structure and ground state.", "r²SCAN can choose the wrong magnetic order, or give one to a crystal that really has none."], "caution": "Some of these results are doubtful; see the notes after them.", "values": {"refractive_index_at_long_wavelengths": 1.92, "electronic_permittivity": 3.68, "refractive_index_at_589_nm": 1.98, "refractive_index_at_589_nm_by_polarisation": {"across c": 1.92, "along c": 2.11}, "birefringence_at_long_wavelengths": 0.151, "birefringence_at_589_nm": 0.187, "abbe_number": 18, "onset_of_direct_absorption_at_1_per_μm_eV": 3.7, "onset_above_band_gap_eV": 0.09, "onset_of_direct_absorption_at_10_per_μm_eV": 3.7, "direct_absorption_at_589_nm_per_μm": 0, "efficiency_of_an_ideal_solar_cell_0.5_μm_thick_by_direct_absorption_percent": 0.5}, "structure": {"cell": {"a": 9.079, "c": 6.223}, "sites": [["Na", "2a", 0, 0, 0], ["Na", "8c", 0.2156, 0.2156, 0.3616], ["Co", "4b", 0, 0.5, 0.3076], ["S", "8d", 0.3113, 0, 0.0577], ["Br", "2a", 0, 0, 0.5333]], "relaxed_in": "r²SCAN", "starting_structure": "a calculated one from the Open Quantum Materials Database"}, "ground_state": {"method": "r²SCAN", "program": "dft", "energy_above_hull_meV_per_atom": 0, "magnetic_order": "antiferromagnetic"}, "notes_on_the_results": {"notes": ["Every transition is moved up by 2.05 eV, which makes the least direct gap 3.70 eV, as in HSE06. The band gap in HSE06 is 3.61 eV, and without phonons nothing is absorbed between the two.", "The transition across r²SCAN's least direct gap, at the zone-boundary point k = (0.5, 0, 0.5), is weak: its Kane energy 2|p|²/m is 0.25 eV, as a mean over polarisations (0.00 across c and 0.74 along c). No transition at that point up to 3.0 eV higher has a mean Kane energy of 1 eV. But absorption is strong just above that gap, so the transition across the least direct gap doesn't describe the edge.", "Some polarisation reaches 1 per μm at 3.70 eV, and at 3.79 eV all of them do, a spread of 0.10 eV. By axis, it is first reached at 3.79 eV across c and 3.70 eV along c.", "Up to 11 eV, the mean ε₂, smoothed, has 6 peaks, of which the lowest in energy and the most prominent are 1.8 at 3.8 eV, 3.0 at 4.7 eV, 2.5 at 5.7 eV and 4.8 at 8.5 eV.", "The shift exceeds the gap that it corrects, so the strength of the absorption near the edge is uncertain. Where that absorption is strong, the index is uncertain too, even at long wavelengths. In a magnet one shift for all transitions is crude, and those within an ion's own shell, which colour many such crystals, are missing.", "The remaining notes are on the crystal's structure and ground state.", "Without a U, the gap in r²SCAN of a compound with moments on an open d shell can be several times too narrow."]}, "run_times": {"this_property": ["HSE06 single point with band energies (12 atoms, 45 k-points, bands at 5 k-points, spin-polarised): 82 s on 16 vCPUs (AMD EPYC).", "r²SCAN single point with independent-particle optics, 2 runs (12 atoms, 160 k-points, spin-polarised): 34 s (1 k-point for the optics, 31 empty bands) and 2.6 min (59 empty bands) on 16 vCPUs (AMD EPYC).", "Together these used 73 vCPU-minutes."]}}